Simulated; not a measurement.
{"formula": "Ni2AlO2(BO3)", "space_group": "Pbam", "property": "Bader charges", "method": {"name": "r²SCAN+U (U = 2.4 eV on Ni), with Bader's analysis of the density", "program": "our DFT code", "known_error": "In our tests on over 100 crystals, our DFT code's and VASP's mean charges of an element differed by 0.01 e in the median, and by about 0.3 e at most, in perchlorates, where our DFT code's match a calculation with all the electrons."}, "notes": ["Sites are numbered by element in the order of the structure's list, and are given only where an element's atoms differ by 0.05 e or more.", "A Bader charge is not an oxidation state: in a salt it's usually smaller, and in an alloy it also counts how the atoms share the space.", "Our own script averages the atoms' charges, and gives any maximum of the density on a bond between two like atoms of a non-metal or metalloid to those atoms.", "The remaining notes are on the crystal's structure and ground state.", "In our tests on oxides of divalent Mn or Ni, the gap in r²SCAN with a U was mostly too narrow, by up to 1.8 eV.", "r²SCAN+U can choose the wrong magnetic order, or give one to a crystal that really has none."], "values": {"mean_charges_e": {"Ni": 1.34, "Al": 2.59, "B": 2.41, "O": -1.54}, "charges_of_unlike_sites_e": {"O1": -1.53, "O2": -1.51, "O3": -1.49, "O4": -1.57, "O5": -1.58}, "mean_basin_volumes_Å3": {"Ni": 8.5, "Al": 3.3, "B": 1.5, "O": 11.7}}, "structure": {"cell": {"a": 9.232, "b": 12.014, "c": 2.891}, "sites": [["Ni", "2a", 0, 0, 0], ["Ni", "2d", 0, 0.5, 0.5], ["Ni", "4g", 0.0041, 0.2799, 0], ["Al", "4h", 0.2384, 0.8857, 0.5], ["B", "4h", 0.2328, 0.139, 0.5], ["O", "4g", 0.1147, 0.8569, 0], ["O", "4g", 0.1278, 0.4215, 0], ["O", "4h", 0.1192, 0.6402, 0.5], ["O", "4h", 0.1573, 0.0394, 0.5], ["O", "4h", 0.1611, 0.2397, 0.5]], "relaxed_in": "r²SCAN+U (U = 2.4 eV on Ni)", "starting_structure": "a calculated one from the Materials Project"}, "ground_state": {"method": "r²SCAN+U", "program": "our DFT code", "energy_above_hull_meV_per_atom": 0, "magnetic_order": "antiferromagnetic"}, "run_times": {"this_property": ["Our DFT code, r²SCAN+U single point with Bader charges (36 atoms, 120 k-points, spin-polarised): 87 s on 16 vCPUs (AMD EPYC)."]}}